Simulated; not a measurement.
{"formula": "TiNb", "space_group": "P2_1/m", "property": "electric field gradients and quadrupole couplings", "method": {"name": "r²SCAN", "program": "dft", "known_error": "In our tests on 74 crystals, none a known magnet or with a U, 83 quadrupole couplings lay typically 10% from the measured ones, but small ones can be far off, and in four salts with nearly degenerate d orbitals Fe's Mössbauer splittings were mostly 1.6 to 3 times too large."}, "notes": ["The gradients are for atoms at rest. Vzz is the tensor's principal value of largest size. A coupling is the size of eQVzz/h, for the isotope's tabulated quadrupole moment Q (Stone, IAEA, INDC(NDS)-0833, 2021). A site's number counts its element's sites in the structure's order.", "The gradients are those of the magnetic state, whose order, uneven filling of the orbitals or slight distortion can give a site a gradient or an asymmetry that the structure's symmetry forbids. Where it makes a site's atoms differ, the largest is given. An NQR line leaves out the hyperfine field of that order, which would split it."], "caution": "Some of these results are doubtful; see the notes after them.", "structure": {"cell": {"a": 5.717, "b": 4.608, "c": 8.419, "beta": 107.58}, "sites": [["Ti", "2e", 0.0207, 0.25, 0.0857], ["Ti", "2e", 0.1313, 0.25, 0.757], ["Ti", "2e", 0.5228, 0.25, 0.0898], ["Nb", "2e", 0.2865, 0.25, 0.4171], ["Nb", "2e", 0.627, 0.25, 0.7556], ["Nb", "2e", 0.7903, 0.25, 0.4219]], "relaxed_in": "r²SCAN", "starting_structure": "a calculated one from the Open Quantum Materials Database"}, "values": {"sites": {"Ti1": {"Vzz_1e21_V_per_m2": 1.4, "asymmetry": 0.76, "isotope": "49Ti", "quadrupole_coupling_size_MHz": 8.35, "highest_NQR_line_MHz": 1.68}, "Ti2": {"Vzz_1e21_V_per_m2": -1.47, "asymmetry": 0.19, "isotope": "49Ti", "quadrupole_coupling_size_MHz": 8.8, "highest_NQR_line_MHz": 1.88}, "Ti3": {"Vzz_1e21_V_per_m2": 0.92, "asymmetry": 0.63, "isotope": "49Ti", "quadrupole_coupling_size_MHz": 5.51, "highest_NQR_line_MHz": 1.13}, "Nb1": {"Vzz_1e21_V_per_m2": -2.59, "asymmetry": 0.29, "Vzz_axis": "towards a neighbouring Nb", "isotope": "93Nb", "quadrupole_coupling_size_MHz": 20.1, "highest_NQR_line_MHz": 3.32}, "Nb2": {"Vzz_1e21_V_per_m2": -2.03, "asymmetry": 0.32, "Vzz_axis": "at 43° to its shortest bond (to Ti)", "isotope": "93Nb", "quadrupole_coupling_size_MHz": 15.7, "highest_NQR_line_MHz": 2.6}, "Nb3": {"Vzz_1e21_V_per_m2": -2.09, "asymmetry": 0.06, "Vzz_axis": "towards a neighbouring Nb", "isotope": "93Nb", "quadrupole_coupling_size_MHz": 16.2, "highest_NQR_line_MHz": 2.7}}}, "ground_state": {"method": "r²SCAN", "program": "dft", "energy_above_hull_meV_per_atom": 39, "magnetic_order": "ferrimagnetic", "kind_of_order_is_decided_in_this_method": false}, "notes_on_the_results": {"notes": ["By Löwdin's projections, Nb1's d orbitals hold 4.50 electrons, and dxy + dx²−y² − (dxz + dyz)/2 − dz² is +0.03, with z along the axis of Vzz; Nb2's d orbitals hold 4.44 electrons, and dxy + dx²−y² − (dxz + dyz)/2 − dz² is +0.03, with z along the axis of Vzz; Nb3's d orbitals hold 4.48 electrons, and dxy + dx²−y² − (dxz + dyz)/2 − dz² is +0.02, with z along the axis of Vzz. These counts move charge from anions to cations, so they compare only between sites with like neighbours, and to about 0.03 electron. A positive imbalance makes Vzz more positive, but uneven p orbitals, which aren't counted, often outweigh it.", "At Ti1, Ti2 and Ti3, a coarser mesh of k-points may change the gradient by up to a quarter, or by 0.04 × 10²¹ V/m² where it is small.", "The remaining notes are on the crystal's structure and ground state.", "DFT often gives a metal weak moments that the real one lacks, so this one's may not be real."]}, "run_times": {"this_property": ["r²SCAN single point with electric field gradients, 2 runs (12 atoms, spin-polarised): 51 s (420 k-points) and 1.8 min (880 k-points) on 16 vCPUs (AMD EPYC).", "r²SCAN single point (12 atoms, 420 k-points, spin-polarised): 71 s on 16 vCPUs (AMD EPYC).", "Together these used 61 vCPU-minutes."]}}